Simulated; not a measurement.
{"subject": "diamond with B on 0.781% of the C sites (1.4×10²¹ cm⁻³)", "series": ["Dopants on 0.781% of the C sites of diamond (1.4×10²¹ cm⁻³)", "B in diamond"], "host": {"name": "diamond", "space_group": "Fd-3m", "conventional_vectors_ang": {"a": [3.56, 0.0, 0.0], "b": [0.0, 3.56, 0.0], "c": [0.0, 0.0, 3.56]}, "about": "Its lattice was relaxed beforehand in our DFT code, with r²SCAN.", "conduction_edge_at": "0.73 of the way from Γ to X", "valence_edge_at": "Γ"}, "cell": {"about": "One neutral dopant in a periodic cell with the undoped lattice, so the dopants form an ordered array, all of them substitutional, with no pairs, clusters or compensating defects. It doesn't show whether so much can be dissolved, or how much of it would be active in a real sample. In particular, one neutral dopant can't form a negative DX centre by taking another's electron.", "formula": "C127B", "nearest_dopants_apart_ang": 10.1, "vectors_ang": [[0.0, 7.119, 7.119], [7.119, 0.0, 7.119], [7.119, 7.119, 0.0]]}, "structure": {"method": "r²SCAN in VASP 6.6.1 (our patched build), on a k-mesh of 3×3×3, through Γ, with our own optimiser. PBEsol first relaxed 6 starts with no symmetry in a cell of 64 atoms: the dopant on its site, with its neighbours moved out or in, with a bond broken in either of two ways, and shaken. r²SCAN then relaxed the lowest few there, each with the symmetry that it nearly had, and the best once more with no symmetry and a bond stretched. The lowest, and up to three others that might be lower at this concentration, were then relaxed in this cell. A form with less symmetry is taken only if it's lower by about 0.03 eV. In r²SCAN, a dopant whose valence differs from the replaced atom's began with a moment, and unless one is given lost it, or was lower without it. A hybrid's own relaxation, which wasn't run, might trap a carrier that this leaves free.", "site": "C site, beside 4 C", "point_group": "-43m", "keeps_the_site's_symmetry": true, "dopant's_move_ang": 0.0, "bonds_ang": ["C 1.579", "C 1.579", "C 1.579", "C 1.579"], "the_replaced_atom's_bonds_ang": ["C 1.541", "C 1.541", "C 1.541", "C 1.541"], "atoms_near_the_dopant_ang": ["B 0.000 0.000 0.000", "C -0.912 0.912 0.912", "C 0.912 -0.912 0.912", "C 0.912 0.912 -0.912", "C -0.912 -0.912 -0.912", "C 1.783 1.783 -0.008", "C -1.783 -1.783 -0.008", "C 1.783 -0.008 1.783", "C 0.008 -1.783 1.783", "C -1.783 -0.008 -1.783", "C 0.008 1.783 -1.783", "C -0.008 1.783 1.783", "C -1.783 0.008 1.783", "C -1.783 1.783 0.008", "C -0.008 -1.783 -1.783", "C 1.783 0.008 -1.783", "C 1.783 -1.783 0.008", "C -0.889 -0.889 2.668", "C 0.889 0.889 2.668", "C -0.889 2.668 -0.889", "C -2.668 0.889 -0.889", "C 0.889 2.668 0.889", "C -2.668 -0.889 0.889", "C 2.668 -0.889 -0.889", "C 0.889 -2.668 -0.889", "C 0.889 -0.889 -2.668", "C 2.668 0.889 0.889", "C -0.889 -2.668 0.889", "C -0.889 0.889 -2.668", "C 0.000 0.000 3.558", "C 0.000 3.558 0.000", "C -3.558 0.000 0.000", "C 3.558 0.000 0.000", "C 0.000 -3.558 0.000", "C 0.000 0.000 -3.558", "C -2.674 2.674 0.888", "C -2.674 0.888 2.674", "C -0.888 2.674 2.674", "C 2.674 -2.674 0.888", "C 2.674 0.888 -2.674", "C -0.888 -2.674 -2.674", "C 0.888 -2.674 2.674", "C 2.674 -0.888 2.674", "C 0.888 2.674 -2.674", "C -2.674 -0.888 -2.674", "C 2.674 2.674 -0.888", "C -2.674 -2.674 -0.888"]}, "lattice_strain": {"method": "r²SCAN in VASP 6.6.1 (our patched build): the doped cell's stress, less the undoped cell's and corrected for the plane waves' cutoff and the forces left on its atoms, over the host's stiffness. This is the strain that would free the cell, to first order, averaged over the dopant's orientations. It includes the free carriers' own effect. The bands below are at the undoped lattice, and the gap's further change is the undoped host's under this strain, in r²SCAN.", "known_error": "Against measured lattices, for 17 dopants in Si, Ge, diamond, GaAs, GaSb and two oxides, the median error in the strain over the dopants' density was 0.25 Å³, or 9%, with every sign right, which passed our check. In those oxides, Nb's in SrTiO₃ was 1% too large, and Sn's in In₂O₃ 37% too small. It has no layered host.", "mean_linear_strain_percent": 0.081, "linear_strain_over_the_dopants'_density_ang3": 0.58, "gap's_further_change_eV": -0.006}, "bands": {"method": "Each method is a self-consistent run in VASP 6.6.1 (our patched build) on the structure above, with a Gaussian smearing of 0.08 eV and no spin–orbit coupling. Our own script unfolds its orbitals by projecting them on the host's Bloch states. A doped cell's band edge is where most of the weight of the host's edge state has gone, so the dopant's own states may lie in the gap beyond it. Where the dopant splits degenerate states, an edge or valley is the mean of those that fold onto one k-point of the cell. Changes are from the same cell with no dopant, and an edge's own shift is against the mean potential at the cores of the host's atoms beyond the dopant's neighbours. A share on an atom is that of the weight within all the atoms' spheres. Carriers count as free where over half of their orbital (or 35%, if that gives a whole number of them) lies on the host's few states nearest the edge, or nearly all on its nearest dozen, and the edge itself holds some. Two filled orbitals that share one such state evenly count as one. The plane waves reach 430 eV, with the PAW files B_GW and C_GW. The undoped host's Fermi surface for that many carriers comes from fine k-meshes of its primitive cell, in the same method, at 0 K, and gives the rigid bands' values. The unfolded band's shift and slope at 4 pairs of k-points then give the values with the dopant, and those with the same carriers in a uniform background in its place. Those points lie away from the array's Bragg planes, on HSE06's surface for the nearest of 0.5, 1, 2 or 3 carriers in the cell. An ordered array also slows an orbital just by mixing in the host's states that it folds nearby, as a random alloy wouldn't. So the slope is divided by that which the same mixture of up to 14 of the nearest would have in the rigid bands. The Fermi level and the edges keep the array's repulsion between those states, except among nearly level ones, whose mean is taken. The optical mass is ne²/ε₀ωp², with ωp unscreened, so a measured plasma edge lies lower by about √ε∞. It has no enhancement by phonons. None of these functionals has the carriers' dynamical screening, which narrows a real doped crystal's gap, and only the hybrid has part of their exchange. The array folds host states near the valence edge onto each other, and the dopant's self-consistent potential mixes them. The scattering potential is the root-mean-square matrix element between those that first become nearly level, about 0.51 eV from the edge and 0.76 Å⁻¹ apart, times the cell's volume. Where a second band is nearly level at the same wavevector, the mean includes the element with it too, which may be zero by symmetry. In the Born approximation the rate of scattering between them goes as its square. It isn't a mobility, and says nothing of scattering between other states. It's left out where the dopant mixes them strongly with further levels.", "known_error": "The masses missed our check against measured plasma energies: for 10 pairs of host and dopant, HSE06's median error was 32%, and the meta-GGAs' 19 to 34%. In HSE06, Mo in In₂O₃ got no mass, and counts as a miss. P in Ge was within 1%, Sn in In₂O₃ about 10% too light, C in GaAs 45% too heavy, and Nb in SrTiO₃ 65% too light. Two labs' masses for Al in ZnO themselves differ by a factor of 1.8. The rise of the absorption edge, or of the Fermi level over the valence edge, missed our check: for 10 donors in oxides and GaN, HSE06's was always above the measured one, by a median of 0.24 eV, or 82%, and the meta-GGAs' by 0.23 to 0.29 eV. It had the right order in 39 of the 41 pairs of one lab's samples that differ by over 0.05 eV. The gap's narrowing by carriers missed our check: for Si in β-Ga₂O₃ and Zn in GaAs, HSE06 gave only about 12% of that inferred from measurements, and the meta-GGAs about 5%. In our tests on F in ZnO and Al in Si, a cutoff of 620 eV with finer grids moved the meta-GGAs' change of gap, Fermi level and mass by at most 1%. For Al in 54 atoms of Si, a finer k-mesh moved HSE06's by 3%, 1% and under 1%. The array's shape matters. For 147 dopants in two shapes of cell, scaled to one concentration, r²SCAN's change of gap differed by a median of 0.012 eV (28% of it), and for one in ten by over 0.04 eV, or more than its own size. Between two shapes of cell, for 120 donors and acceptors in r²SCAN, the dopant's effect on the Fermi level differed by a median of 0.006 eV (2% of its depth), and for one in ten by over 0.04 eV (9%). Its effect on the mass differed by under 4% of the mass for nine in ten.", "HSE06, a screened hybrid": {"k_mesh": "2×2×2, through Γ", "spin": "It was run without spin.", "outcome": "Each dopant gives 1 free hole to the host's valence band, or 1.4×10²¹ cm⁻³.", "undoped_gap_eV": 5.295, "gap_change_eV": -0.162, "conduction_edge": {"shift_eV": 0.063, "weight_kept_percent": 99, "on_the_dopant_percent": 0.4}, "valence_edge": {"shift_eV": 0.226, "weight_kept_percent": 94, "on_the_dopant_percent": 3.2}, "free_holes": {"with_the_dopant": {"fermi_level_below_the_valence_edge_eV": 0.34, "fermi_level_below_the_conduction_edge_eV": 5.473, "optical_mass_in_electron_masses": 0.502, "unscreened_plasma_energy_eV": 1.95}, "undoped_in_a_uniform_background": {"gap_change_eV": -0.04, "fermi_level_below_the_valence_edge_eV": 0.357, "optical_mass_in_electron_masses": 0.484, "unscreened_plasma_energy_eV": 1.99}, "undoped_with_rigid_bands": {"fermi_level_below_the_valence_edge_eV": 0.341, "optical_mass_in_electron_masses": 0.492, "unscreened_plasma_energy_eV": 1.97, "states_at_the_fermi_level_per_eV_cm3": 6.2e+21}}, "band_at_the_fermi_surface": {"slope_over_the_undoped_band's": 0.98, "at_each_pair_of_k_points": [0.97, 0.97, 0.99, 0.98], "with_only_the_seven_nearest_put_down_to_the_array": 0.98, "with_the_array's_own_slowing": 0.94, "weight_kept_percent": 90, "on_the_dopant_percent": 3.9, "mostly_in_its_shell": "p", "on_the_replaced_atom_when_undoped_percent": 0.8}, "scattering_potential_for_holes_eV_ang3": 22.0}, "r²SCAN, a meta-GGA": {"k_mesh": "6×6×6, through Γ", "spin": "It was run without spin.", "outcome": "Each dopant gives 1 free hole to the host's valence band, or 1.4×10²¹ cm⁻³.", "undoped_gap_eV": 4.33, "gap_change_eV": -0.105, "conduction_edge": {"shift_eV": 0.063, "weight_kept_percent": 99, "on_the_dopant_percent": 0.4}, "valence_edge": {"shift_eV": 0.168, "weight_kept_percent": 94, "on_the_dopant_percent": 3.1}, "free_holes": {"with_the_dopant": {"fermi_level_below_the_valence_edge_eV": 0.325, "fermi_level_below_the_conduction_edge_eV": 4.551, "optical_mass_in_electron_masses": 0.51, "unscreened_plasma_energy_eV": 1.94}, "undoped_in_a_uniform_background": {"gap_change_eV": 0.013, "fermi_level_below_the_valence_edge_eV": 0.342, "optical_mass_in_electron_masses": 0.491, "unscreened_plasma_energy_eV": 1.97}, "undoped_with_rigid_bands": {"fermi_level_below_the_valence_edge_eV": 0.342, "optical_mass_in_electron_masses": 0.491, "unscreened_plasma_energy_eV": 1.97, "states_at_the_fermi_level_per_eV_cm3": 6.2e+21}, "rigid_bands'_change_with_spin_orbit_coupling": {"fermi_level's_depth_eV": 0.004, "optical_mass_percent": 0}}, "band_at_the_fermi_surface": {"slope_over_the_undoped_band's": 0.96, "at_each_pair_of_k_points": [0.95, 0.95, 0.97, 0.97], "with_only_the_seven_nearest_put_down_to_the_array": 0.97, "with_the_array's_own_slowing": 0.93, "weight_kept_percent": 90, "on_the_dopant_percent": 3.8, "mostly_in_its_shell": "p", "on_the_replaced_atom_when_undoped_percent": 0.8}, "scattering_potential_for_holes_eV_ang3": 21.0}, "TASK, a meta-GGA made for band gaps": {"k_mesh": "6×6×6, through Γ", "spin": "It was run without spin.", "outcome": "Each dopant gives 1 free hole to the host's valence band, or 1.4×10²¹ cm⁻³.", "undoped_gap_eV": 4.302, "gap_change_eV": -0.099, "conduction_edge": {"shift_eV": 0.064, "weight_kept_percent": 99, "on_the_dopant_percent": 0.4}, "valence_edge": {"shift_eV": 0.164, "weight_kept_percent": 95, "on_the_dopant_percent": 2.7}, "free_holes": {"with_the_dopant": {"fermi_level_below_the_valence_edge_eV": 0.368, "fermi_level_below_the_conduction_edge_eV": 4.57, "optical_mass_in_electron_masses": 0.454, "unscreened_plasma_energy_eV": 2.05}, "undoped_in_a_uniform_background": {"gap_change_eV": 0.013, "fermi_level_below_the_valence_edge_eV": 0.383, "optical_mass_in_electron_masses": 0.44, "unscreened_plasma_energy_eV": 2.08}, "undoped_with_rigid_bands": {"fermi_level_below_the_valence_edge_eV": 0.383, "optical_mass_in_electron_masses": 0.44, "unscreened_plasma_energy_eV": 2.08, "states_at_the_fermi_level_per_eV_cm3": 5.6e+21}}, "band_at_the_fermi_surface": {"slope_over_the_undoped_band's": 0.97, "at_each_pair_of_k_points": [0.96, 0.96, 0.98, 0.97], "with_only_the_seven_nearest_put_down_to_the_array": 0.97, "with_the_array's_own_slowing": 0.94, "weight_kept_percent": 92, "on_the_dopant_percent": 3.3, "mostly_in_its_shell": "p", "on_the_replaced_atom_when_undoped_percent": 0.8}, "scattering_potential_for_holes_eV_ang3": 21.0}, "LAK, a meta-GGA made for gaps and bonding": {"k_mesh": "6×6×6, through Γ", "spin": "It was run without spin.", "outcome": "Each dopant gives 1 free hole to the host's valence band, or 1.4×10²¹ cm⁻³.", "undoped_gap_eV": 4.749, "gap_change_eV": -0.112, "conduction_edge": {"shift_eV": 0.063, "weight_kept_percent": 99, "on_the_dopant_percent": 0.4}, "valence_edge": {"shift_eV": 0.175, "weight_kept_percent": 94, "on_the_dopant_percent": 3.3}, "free_holes": {"with_the_dopant": {"fermi_level_below_the_valence_edge_eV": 0.327, "fermi_level_below_the_conduction_edge_eV": 4.965, "optical_mass_in_electron_masses": 0.509, "unscreened_plasma_energy_eV": 1.94}, "undoped_in_a_uniform_background": {"gap_change_eV": 0.014, "fermi_level_below_the_valence_edge_eV": 0.345, "optical_mass_in_electron_masses": 0.489, "unscreened_plasma_energy_eV": 1.98}, "undoped_with_rigid_bands": {"fermi_level_below_the_valence_edge_eV": 0.345, "optical_mass_in_electron_masses": 0.488, "unscreened_plasma_energy_eV": 1.98, "states_at_the_fermi_level_per_eV_cm3": 6.2e+21}}, "band_at_the_fermi_surface": {"slope_over_the_undoped_band's": 0.96, "at_each_pair_of_k_points": [0.95, 0.95, 0.97, 0.97], "with_only_the_seven_nearest_put_down_to_the_array": 0.96, "with_the_array's_own_slowing": 0.92, "weight_kept_percent": 89, "on_the_dopant_percent": 4.0, "mostly_in_its_shell": "p", "on_the_replaced_atom_when_undoped_percent": 0.8}, "scattering_potential_for_holes_eV_ang3": 21.0}, "agreement": "The methods agree on the number of free carriers. At the undoped lattice the gap narrows in HSE06, r²SCAN, TASK and LAK. Against the rigid bands', the optical mass changes by no more than 8% in HSE06, r²SCAN, TASK and LAK."}, "run_times": ["PBEsol relaxation of a doped cell in VASP, 6 runs (64 atoms): 80 to 314 s each on 8 vCPUs (AMD EPYC, Intel Xeon).", "r²SCAN relaxation of a doped cell in VASP (64 atoms): 291 s on 8 vCPUs (AMD EPYC).", "r²SCAN relaxation of a doped cell in VASP (64 atoms): 1,160 s on 32 vCPUs (AMD EPYC).", "r²SCAN relaxation of a doped cell in VASP (128 atoms): 558 s on 16 vCPUs (AMD EPYC).", "r²SCAN bands of the doped cell in VASP (128 atoms): 504 s on 32 vCPUs (AMD EPYC).", "r²SCAN stress of the doped cell in VASP (128 atoms): 842 s on 32 vCPUs (Intel Xeon).", "r²SCAN stress of the undoped cell in VASP (128 atoms): 1,058 s on 32 vCPUs (Intel Xeon).", "r²SCAN bands of the undoped cell in VASP (128 atoms): 1,423 s on 32 vCPUs (AMD EPYC).", "r²SCAN bands of the undoped cell with carriers in a uniform background in VASP (128 atoms): 716 s on 32 vCPUs (Intel Xeon).", "TASK bands of the doped cell in VASP (128 atoms): 1,258 s on 32 vCPUs (AMD EPYC).", "TASK bands of the undoped cell in VASP (128 atoms): 909 s on 32 vCPUs (AMD EPYC).", "TASK bands of the undoped cell with carriers in a uniform background in VASP (128 atoms): 654 s on 32 vCPUs (AMD EPYC).", "LAK bands of the doped cell in VASP (128 atoms): 982 s on 32 vCPUs (AMD EPYC).", "LAK bands of the undoped cell in VASP (128 atoms): 694 s on 32 vCPUs (AMD EPYC).", "LAK bands of the undoped cell with carriers in a uniform background in VASP (128 atoms): 936 s on 32 vCPUs (AMD EPYC).", "HSE06 bands of the doped cell in VASP (128 atoms): 4,057 s on 32 vCPUs (AMD EPYC).", "HSE06 bands of the undoped cell in VASP (128 atoms): 4,579 s on 32 vCPUs (AMD EPYC).", "HSE06 bands of the undoped cell with carriers in a uniform background in VASP (128 atoms): 5,042 s on 32 vCPUs (AMD EPYC)."]}